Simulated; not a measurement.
{"formula": "ZrTi2H4", "space_group": "Fd-3m", "property": "electric field gradients and quadrupole couplings", "method": {"name": "r²SCAN", "program": "dft", "known_error": "These runs use's own PAW data, which differ from the ground state's."}, "notes": ["The gradients are for atoms at rest. Vzz is the tensor's principal value of largest size. A coupling is the size of eQVzz/h, for the isotope's tabulated quadrupole moment Q (Stone, IAEA, INDC(NDS)-0833, 2021).", "Our tests had no ²H."], "caution": "Some of these results are doubtful; see the notes after them.", "structure": {"origin_choice": 2, "cell": {"a": 8.125}, "sites": [["Zr", "8a", 0.125, 0.125, 0.125], ["Ti", "16d", 0.5, 0.5, 0.5], ["H", "32e", 0.2696, 0.2696, 0.2696]], "relaxed_in": "r²SCAN", "starting_structure": "a calculated one from the Materials Project"}, "values": {"sites": {"Zr": {"Vzz_1e21_V_per_m2": 0.0}, "Ti": {"Vzz_1e21_V_per_m2": -3.21, "asymmetry": 0.0, "Vzz_axis": "along ⟨111⟩", "isotope": "49Ti", "quadrupole_coupling_size_MHz": 19.2, "highest_NQR_line_MHz": 4.11}, "H": {"Vzz_1e21_V_per_m2": 0.28, "asymmetry": 0.0, "isotope": "2H", "quadrupole_coupling_size_MHz": 0.019, "highest_NQR_line_MHz": 0.014}}}, "ground_state": {"method": "r²SCAN", "program": "dft", "energy_above_hull_meV_per_atom": 0, "magnetic_order": "none"}, "notes_on_the_results": {"notes": ["Among the atoms of Ti, Vzz lies along 4 different directions.", "At H, a coarser mesh of k-points may change the gradient by up to a quarter, or by 0.04 × 10²¹ V/m² where it is small.", "The remaining notes are on the crystal's structure and ground state.", "The ground state's bands, in r²SCAN, touch or overlap only slightly, and that functional can close a real gap."]}, "run_times": {"this_property": ["r²SCAN single point with electric field gradients (14 atoms, 11×11×11 k-mesh): 22 s on 4 vCPUs (Intel Xeon).", "r²SCAN single point with electric field gradients on a coarser k-mesh as a check (14 atoms, 9×9×9 k-mesh): 10 s on 4 vCPUs (Intel Xeon).", "Together these used 2.1 vCPU-minutes."]}}